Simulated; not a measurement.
{"formula": "Zn4MnTe5", "space_group": "Cm", "property": "piezoelectric response", "method": {"name": "r²SCAN+rVV10, from the Berry phases and stresses of strained cells, the Born charges and the vibrations at Γ, at 0 K, with those charges from Berry phases, and with the electronic permittivity in PBEsol+U (U = 3.9 eV on Mn), in its magnetic order and averaged over that order's domains", "program": "dft", "known_error": "In our tests of r²SCAN on three crystals like wurtzite, d₃₃ was 2 to 20% from the measured one, and a soft crystal's coefficients, or those whose electrons' and atoms' parts largely cancel, can be much further off; none of those tests was on a magnet."}, "notes": ["The coefficients are the independent ones of one structural domain, in Voigt's notation, with x along a and y in the plane of a and b. e is for a held strain, and d for a free crystal. Both change sign in the inverted crystal.", "The values leave out spin–orbit coupling.", "The remaining notes are on the crystal's structure and ground state.", "Without a U, the gap in r²SCAN+rVV10 of a compound with moments on an open d shell can be several times too narrow.", "With spin–orbit coupling a gap in r²SCAN+rVV10 is usually too narrow, so it needn't be nearer the real one than the gap without.", "r²SCAN+rVV10 can choose the wrong magnetic order, or give one to a crystal that really has none."], "caution": "Some of these results are doubtful; see the notes after them.", "values": {"largest_longitudinal_e_C_per_m2": 0.05, "largest_longitudinal_d_pC_per_N": 0.8, "largest_shear_d_pC_per_N": 1.8, "size_of_hydrostatic_d_pC_per_N": 0.1, "largest_longitudinal_g_mV_m_per_N": 8.5, "largest_thickness_coupling_k2_percent": 0.0, "largest_shear_thickness_coupling_k2_percent": 0.1, "largest_clamped_film_e31f_C_per_m2": 0.06, "largest_harvesting_figure_GPa": 0.04, "e_C_per_m2": {"e11": -0.04, "e12": 0.03, "e13": 0.02, "e15": -0.01, "e24": 0.03, "e26": 0.02, "e31": -0.02, "e32": 0.06, "e33": -0.02, "e35": 0.02}, "d_pC_per_N": {"d11": -0.7, "d12": 0.5, "d13": 0.3, "d15": -0.6, "d24": 1.1, "d26": 0.5, "d31": -0.4, "d32": 1.0, "d33": -0.5, "d35": 0.7}, "elastic_constants_GPa": {"C11": 88.2, "C12": 27.7, "C13": 35.2, "C22": 83.2, "C23": 37.6, "C33": 79.0, "C44": 25.9, "C55": 21.8, "C66": 16.5, "C15": 2.5, "C25": 5.8, "C35": -8.2, "C46": 5.8}}, "structure": {"cell": {"a": 14.362, "b": 4.313, "c": 10.618, "beta": 119.38}, "sites": [["Zn", "2a", 0, 0, 0], ["Zn", "2a", 0.1998, 0, 0.7959], ["Zn", "2a", 0.403, 0, 0.6063], ["Zn", "2a", 0.6041, 0, 0.4026], ["Mn", "2a", 0.802, 0, 0.2013], ["Te", "2a", 0.0065, 0, 0.2525], ["Te", "2a", 0.1969, 0, 0.0425], ["Te", "2a", 0.4003, 0, 0.8526], ["Te", "2a", 0.6002, 0, 0.6486], ["Te", "2a", 0.8039, 0, 0.458]], "relaxed_in": "r²SCAN+rVV10", "starting_structure": "a guess, made by putting other elements into another crystal's structure, and relaxing or resizing it with learned potentials"}, "ground_state": {"method": "r²SCAN+rVV10", "program": "dft", "energy_above_hull_meV_per_atom": 11, "magnetic_order": "antiferromagnetic"}, "notes_on_the_results": {"notes": ["Those differ slightly, which adds to the error of any difference between the runs, and can by itself fail a check.", "Perturbation theory here doesn't take r²SCAN with spin, so the electronic permittivity, on which k² and g rest in part, is PBEsol+U's. HSE06 gave no electronic permittivity. The response to a field didn't converge with the k-points of our usual mesh, and no finer one was run. So PBEsol stood in for HSE06, with a U of 3.9 eV on Mn. In our tests PBEsol+U's value was 8 to 34% above HSE06's in seven magnets, and 81% in one with a narrow gap, so it doesn't compare well with another crystal's in HSE06.", "The longitudinal e is largest in size along (x, y, z) = (0.25, 0.82, 0.51), at +0.05 C/m². Of that, +0.75 comes from the electrons with the atoms held, and −0.70 from the atoms' shifts.", "A plate's most nearly longitudinal thickness vibration has a coupling k² of under 0.1%, however the plate is cut. A shear thickness vibration's k² is up to 0.1%, with the normal along (x, y, z) = (−0.14, 0.51, 0.85). Its motion is along (x, y, z) = (0.63, 0.71, −0.32), with an e of 0.04 C/m² in size and a stiffness at zero field of 28.9 GPa. The static permittivity along that normal is 11.0.", "In a film that its substrate holds in the plane, the transverse coefficient e₃₁,f, which is the charge on its faces for a stretch in the plane, is up to 0.06 C/m² in size, with the film's normal along (x, y, z) = (0.43, 0.00, 0.90). With that normal, e₃₁,f is +0.06 C/m² for a stretch along (x, y, z) = (0.00, 1.00, 0.00), against −0.04 for one across that. Of the +0.06, +0.66 comes from the electrons with the atoms held, and −0.60 from the atoms' shifts, to which the vibration at 181 cm⁻¹ (63% Zn and 35% Te, by kinetic energy) gives −0.30. The harvesting figure e₃₁,f²/ε is under 0.1 GPa.", "In size, the largest longitudinal d is 0.8 pC/N, along (x, y, z) = (0.24, 0.84, 0.49). The largest voltage coefficient g of a plate with electrodes on its faces, which is d over the free crystal's permittivity, both along its normal, is 8.5 mV m/N, along (x, y, z) = (0.24, 0.84, 0.49). The largest shear coefficient of any cut is 1.8 pC/N in size, with the field along (x, y, z) = (0.42, 0.00, 0.91), and the shear in the plane normal to the field. The hydrostatic coefficient, which is the polarisation that an equal pressure on all sides gives, is 0.1 pC/N in size.", "No total e here reaches 0.1 C/m², and two programs' values can differ by 0.02 C/m², so e and the figures that follow from it are rough.", "A run warned that its k-mesh is coarse for the Berry phase, since the states at two neighbouring points overlap by only 0.77. So e and the figures that follow from it may be off, by an amount that we haven't tested.", "For comparison, the crystal was relaxed again and calculated wholly in PBEsol, with a U of 3.9 eV on Mn, without dispersion forces. Its volume there is 0.1% larger. Its gap on the k-mesh is then 1.42 eV. That gives a largest longitudinal e of 0.07 C/m² and d of 1.2 pC/N. That relaxation, and any run in PBEsol with phonons or Berry phases, count in this record's times, but not in its values.", "The remaining notes are on the crystal's structure and ground state.", "The ground state's band edges weren't searched for again with spin–orbit coupling, so its gap with that may be too wide."]}, "run_times": {"this_property": ["r²SCAN+rVV10 finite-difference Γ-point phonons with their ground state (20 atoms, 36 k-points, spin-polarised): 29 min on 16 vCPUs (Intel Xeon).", "r²SCAN+rVV10 single point with Berry-phase polarisation, 74 runs (20 atoms, spin-polarised): from 32 s to 4.4 min (both of those: 48 k-points) on 16 vCPUs, summing to 98 min.", "HSE06 single point (20 atoms, 12 k-points, spin-polarised): 1.7 min on 16 vCPUs (Intel Xeon).", "HSE06 DFPT permittivity and Born charges with their ground state (20 atoms, 12 k-points, spin-polarised): 57 min on 32 vCPUs (Intel Xeon).", "PBEsol+U single point (20 atoms, 18 k-points, spin-polarised): 44 s on 4 vCPUs (Intel Xeon).", "PBEsol+U single point, 2 runs (20 atoms, 80 k-points, spin-polarised): 39 to 72 s each on 16 vCPUs (Intel Xeon).", "PBEsol+U single point with band energies, 4 runs (20 atoms, 80 k-points, spin-polarised): from 61 s (bands at 7 k-points) to 7.4 min (bands at 106 k-points) on 16 vCPUs (Intel Xeon), summing to 12 min.", "PBEsol+U DFPT permittivity and Born charges with their ground state (20 atoms, 12 k-points, spin-polarised): 13 min on 16 vCPUs (Intel Xeon).", "PBEsol+U DFPT permittivity and Born charges with their ground state (20 atoms, 60 k-points, further k-points of its own for the field's response, spin-polarised): 17 min on 16 vCPUs (Intel Xeon).", "PBEsol+U relaxation (20 atoms, 18 k-points, spin-polarised, 4 steps): 35 s on 16 vCPUs (Intel Xeon).", "PBEsol+U DFPT Γ-point phonons, permittivity and Born charges with their ground state (20 atoms, 60 k-points, further k-points of its own for the field's response, spin-polarised): 19 min on 16 vCPUs (Intel Xeon).", "PBEsol+U single point with Berry-phase polarisation, 13 runs (20 atoms, 80 k-points, spin-polarised): 22 to 61 s each on 16 vCPUs, summing to 9.9 min.", "Together these used 84 vCPU-hours."]}}